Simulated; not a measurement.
{"formula": "Ba3LaRhO6", "space_group": "R-3c", "property": "spin–orbit splittings at the band edges", "method": {"name": "r²SCAN with spin–orbit coupling", "program": "dft", "known_error": "In our tests on 11 semiconductors with no atom heavier than tellurium, r²SCAN's split-off energies were typically 5% under the measured ones (in Carrier and Wei, arXiv:cond-mat/0403409), while its gaps are usually too narrow, and its spin splittings have had only one test against measurement (Sakano et al., arXiv:1205.3005)."}, "notes": ["The bands, and so the gap, were made self-consistent with spin–orbit coupling, with no atom moved.", "The crystal has an inversion, which with time reversal keeps every level twofold, so no band's spins are split.", "Coordinates of k are in the reciprocal axes of the conventional cell.", "The remaining notes are on the crystal's structure and ground state.", "In our tests on compounds of Rh, Ir, Pd, Pt or Au with oxygen or a halogen, the gap in r²SCAN was typically 30 to 50% narrower than HSE06's, which may itself be too wide."], "values": {"r²SCAN_gap_without_the_coupling_eV": 2.19, "r²SCAN_gap_with_the_coupling_eV": 2.19, "valence_top_at": "zone-boundary point k = (0.5, 0.5, 0)", "conduction_bottom_at": "near k = (0.37, 0.04, 0.08)", "valence_spin_splitting_meV": 0, "valence_spin_splitting_coefficient_α_eV_Å": 0, "conduction_spin_splitting_meV": 0, "conduction_spin_splitting_coefficient_α_eV_Å": 0}, "structure": {"cell": {"a": 10.356, "c": 11.926}, "sites": [["Ba", "18e", 0.3692, 0, 0.25], ["La", "6a", 0, 0, 0.25], ["Rh", "6b", 0, 0, 0], ["O", "36f", 0.0203, 0.1736, 0.3934]], "relaxed_in": "r²SCAN", "starting_structure": "a guess, made by putting other elements into another crystal's structure, and relaxing or resizing it with learned potentials"}, "ground_state": {"method": "r²SCAN", "program": "dft", "energy_above_hull_meV_per_atom": 0, "magnetic_order": "none"}, "notes_on_the_results": {"notes": ["Without the coupling, neither edge is a threefold level that lies clear of the other bands, so no split-off energy is given."]}, "run_times": {"this_property": ["r²SCAN+SOC single point with band energies (22 atoms, 32 k-points, with a search for the band edges over many further k-points): 22 s on 16 vCPUs (AMD EPYC)."]}}